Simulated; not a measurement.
{"material": "Sb(0001) on NaCl(001) (rock salt structure)", "family": "metal films on oxides and halides", "design": {"metal": "Sb(0001)", "substrate": "NaCl(001)"}, "interface": "Sb(0001) on NaCl(001) (rock salt structure)", "metal_structure": "α-arsenic", "model": "A clean film on a clean face, at 0 K. It is strained to a common cell with at least six of its atoms to a layer, and never to a smaller one or a multiple of that, even where the two lattices match, so it usually meets the face at many different sites. The work of adhesion is the work to part them, or twice the metal's surface energy if that is less. The contact angle follows from it by the Young–Dupré equation.", "method": "r²SCAN+rVV10 with PAW, in the DFT code. The learned potential PET-MAD searched for the face's reconstruction and the film's placing, and DFT relaxed the lowest that it found, with the ceramic's lower half held and the film's outer layers rigid. There is no dipole correction. The metal's surface energy is for the film's own strain, by r²SCAN+rVV10, with its own PAW datasets and a smooth cutoff centred on 300 eV. The crystal was strained in the plane as the film is, and its planes' spacing was relaxed. A slab of eight such planes, with one cell in the plane and so no room to reconstruct, was relaxed along its normal, and counted from that crystal. Left free, its planes had moved sideways by under 0.5 Å. With no strain that method gives 0.29 J/m², against 0.30 at 450 eV in the DFT code. Each material's crystal and the ceramic's surface energy were calculated once beforehand, and aren't among this design's timed runs. The crystals are from the DFT code, and a surface energy whose method isn't given above is from the DFT code.", "check_against_measurements": {"summary": "The work of adhesion was compared with published wetting, mostly read at second hand (Harding 1970, Ogino 1973, Li 1992, Gladkikh 2015, and others). Nearly all is of liquid drops, whose works were divided by 0.78, the median ratio of the liquids' measured tensions to the calculated surface energies. On 46 pairs, changes were 0.73 J/m² off, against 0.84 for predicting none, but changes of substrate alone were no better than predicting none, and Fe, Co and Ni on silica came out about 1 J/m² too low. So the least change is supported only for a change of metal. A single contact angle, fitted to all pairs, does better, at 0.60. Pairs that reacted in the laboratory were left out, though some are allowed here, such as Ti on MgO. The angle was not scored, and the height and the barrier are unchecked. Three pairs that were found later, on Y₂O₃ and BaTiO₃, were missed by 0.4 to 0.6 J/m², and leave those figures nearly as they are. Only 16 of the listed crystals were compared, so the rest are unchecked, as are films of Sb, Bi and compounds.", "properties": {"work of adhesion": {"bar": "missed, with an error in a change of 0.73 J/m² where at most 0.45 was allowed, and 73% of signs right where 80% were needed", "least_change_taken_as_resolved": "0.8 J/m²"}}, "failed": {"a work of adhesion's change between two substrates": "an error in a change of 0.68 J/m², against a bar of 0.45 and 0.60 for predicting no change"}}, "caution": "Some of these results are doubtful; see the notes after them.", "work_of_adhesion_J_per_m2": 0.22, "work_to_part_J_per_m2": 0.22, "work_to_part_before_sides_relax_J_per_m2": 0.22, "work_to_part_by_PET_MAD_J_per_m2": 0.12, "given_back_as_sides_relax_J_per_m2": {"film": 0.0, "ceramic": 0.0}, "contact_angle_degrees": 113, "metal_surface_energy_J_per_m2": 0.36, "ceramic_surface_energy_mean_of_both_faces_J_per_m2": 0.27, "first_layer_above_highest_ceramic_atom_angstrom": 3.28, "first_layer_to_nearest_ceramic_atom": {"Sb–Na": {"least_angstrom": 3.38, "mean_angstrom": 3.54, "film_atoms": 7, "film_atoms_near_the_least": 5, "near_means_within_angstrom": 0.35}, "Sb–Cl": {"least_angstrom": 3.83, "mean_angstrom": 3.98, "film_atoms": 7, "film_atoms_near_the_least": 6, "near_means_within_angstrom": 0.35}}, "in_the_top_angstrom_of_a_cell_of_the_bare_face": "1 Cl and 1 Na", "area_angstrom2": 124.0, "film_principal_strains": [0.0503, 0.0396], "angle_as_laid_between_film_shortest_in_plane_bond_and_face_shortest_repeat_degrees": 0.0, "k_mesh": [3, 2, 1], "electron_barrier_with_HSE06_edges_eV": 3.52, "ceramic_HSE06_gap_on_its_mesh_eV": 6.65, "barrier_range_over_the_middle_atoms_eV": 0.05, "barrier_definition": "The bulk's HSE06 conduction edge, lined up on the electrostatic potential at the slab's middle atoms, less the slab's r²SCAN+rVV10 Fermi level. The range is the span of those atoms' line-ups. That span is between single sites of a thin, relaxed slab, and isn't the mean's error. In 173 test designs the innermost atoms alone moved the mean by at most about 0.25 eV.", "crystals": ["Sb is indexed in R-3m, with a = 4.328 Å, c = 11.344 Å, as DFT relaxed it. It started from the Crystallography Open Database's entry 9009655, which PET-MAD relaxed first."], "structure_relaxed_by_PET_MAD": {"cell_angstrom": [[-7.873, 0.0, 0.0], [-3.937, -15.746, 0.0], [0.0, 0.0, 29.127]], "elements": ["Na", "Na", "Na", "Na", "Na", "Na", "Na", "Na", "Cl", "Cl", "Cl", "Cl", "Cl", "Cl", "Cl", "Cl", "Na", "Na", "Na", "Na", "Na", "Na", "Na", "Na", "Cl", "Cl", "Cl", "Cl", "Cl", "Cl", "Cl", "Cl", "Na", "Na", "Na", "Na", "Na", "Na", "Na", "Na", "Cl", "Cl", "Cl", "Cl", "Cl", "Cl", "Cl", "Cl", "Sb", "Sb", "Sb", "Sb", "Sb", "Sb", "Sb", "Sb", "Sb", "Sb", "Sb", "Sb", "Sb", "Sb", "Sb", "Sb", "Sb", "Sb", "Sb", "Sb", "Sb", "Sb", "Sb", "Sb", "Sb", "Sb", "Sb", "Sb", "Sb", "Sb", "Sb", "Sb", "Sb", "Sb", "Sb", "Sb", "Sb", "Sb", "Sb", "Sb", "Sb", "Sb"], "positions_angstrom": [[-5.903, -9.841, 5.595], [-5.903, -5.904, 5.595], [-5.903, -1.968, 5.595], [-9.84, -9.841, 5.595], [-1.966, -5.904, 5.595], [-1.966, -1.968, 5.595], [-5.903, -13.778, 5.595], [-9.84, -13.778, 5.595], [-7.872, -11.81, 5.5], [-7.872, -7.873, 5.5], [-7.872, -3.936, 5.5], [-3.935, -11.81, 5.5], [-3.935, -7.873, 5.5], [-3.935, -3.936, 5.5], [-3.935, 0.0, 5.5], [-7.872, 0.0, 5.5], [-7.873, -11.81, 8.342], [-7.873, -7.873, 8.342], [-7.873, -3.937, 8.342], [-3.937, -11.81, 8.342], [-3.937, -7.873, 8.342], [-3.937, -3.937, 8.342], [-3.937, 0.0, 8.342], [0.0, 0.0, 8.342], [-5.905, -9.842, 8.342], [-5.905, -5.905, 8.342], [-5.905, -1.968, 8.342], [-9.842, -9.842, 8.342], [-1.968, -5.905, 8.342], [-1.968, -1.968, 8.342], [-5.905, -13.778, 8.342], [-9.842, -13.778, 8.342], [-5.903, -9.849, 11.102], [-5.905, -5.911, 11.111], [-5.904, -1.968, 11.111], [-9.839, -9.833, 11.101], [-1.965, -5.903, 11.091], [-1.965, -1.968, 11.082], [-5.902, -13.779, 11.092], [-9.841, -13.772, 11.109], [-7.875, -11.807, 11.194], [-7.869, -7.873, 11.19], [-7.864, -3.936, 11.188], [-3.932, -11.808, 11.189], [-3.938, -7.874, 11.195], [-3.941, -3.936, 11.198], [-7.877, -15.744, 11.198], [-11.801, -15.745, 11.188], [-5.877, -6.453, 14.662], [-1.931, -4.212, 14.656], [-5.879, -1.958, 14.663], [-5.871, -10.949, 14.658], [-9.806, -8.714, 14.658], [-5.868, -15.451, 14.656], [-9.812, -13.21, 14.662], [-3.259, -6.461, 16.064], [-7.188, -4.204, 16.072], [-3.258, -1.957, 16.063], [-3.256, -10.955, 16.069], [-7.191, -8.704, 16.069], [-11.124, -15.456, 16.073], [-7.194, -13.2, 16.067], [-8.509, -6.461, 18.335], [-4.572, -4.212, 18.335], [-0.635, -1.962, 18.335], [-8.509, -10.96, 18.335], [-4.572, -8.711, 18.335], [-8.509, -15.459, 18.335], [-4.572, -13.21, 18.335], [-5.884, -6.462, 19.846], [-1.948, -4.212, 19.846], [-5.884, -1.962, 19.846], [-5.884, -10.96, 19.846], [-9.821, -8.711, 19.846], [-5.884, -15.459, 19.846], [-9.821, -13.21, 19.846], [-3.26, -6.462, 22.117], [-7.196, -4.212, 22.117], [-3.26, -1.962, 22.117], [-3.26, -10.96, 22.117], [-7.196, -8.711, 22.117], [-11.133, -15.459, 22.117], [-7.196, -13.21, 22.117], [-8.509, -6.461, 23.627], [-4.572, -4.212, 23.627], [-0.635, -1.962, 23.627], [-8.509, -10.96, 23.627], [-4.572, -8.711, 23.627], [-8.509, -15.459, 23.627], [-4.572, -13.21, 23.627]]}, "structure_relaxed_by_DFT": {"cell_angstrom": [[-7.873, 0.0, 0.0], [-3.937, -15.746, 0.0], [0.0, 0.0, 29.127]], "elements": ["Na", "Na", "Na", "Na", "Na", "Na", "Na", "Na", "Cl", "Cl", "Cl", "Cl", "Cl", "Cl", "Cl", "Cl", "Na", "Na", "Na", "Na", "Na", "Na", "Na", "Na", "Cl", "Cl", "Cl", "Cl", "Cl", "Cl", "Cl", "Cl", "Na", "Na", "Na", "Na", "Na", "Na", "Na", "Na", "Cl", "Cl", "Cl", "Cl", "Cl", "Cl", "Cl", "Cl", "Sb", "Sb", "Sb", "Sb", "Sb", "Sb", "Sb", "Sb", "Sb", "Sb", "Sb", "Sb", "Sb", "Sb", "Sb", "Sb", "Sb", "Sb", "Sb", "Sb", "Sb", "Sb", "Sb", "Sb", "Sb", "Sb", "Sb", "Sb", "Sb", "Sb", "Sb", "Sb", "Sb", "Sb", "Sb", "Sb", "Sb", "Sb", "Sb", "Sb", "Sb", "Sb"], "positions_angstrom": [[-5.903, -9.841, 5.595], [-5.903, -5.904, 5.595], [-5.903, -1.968, 5.595], [-9.84, -9.841, 5.595], [-1.966, -5.904, 5.595], [-1.966, -1.968, 5.595], [-5.903, -13.778, 5.595], [-9.84, -13.778, 5.595], [-7.872, -11.81, 5.5], [-7.872, -7.873, 5.5], [-7.872, -3.936, 5.5], [-3.935, -11.81, 5.5], [-3.935, -7.873, 5.5], [-3.935, -3.936, 5.5], [-3.935, 0.0, 5.5], [-7.872, 0.0, 5.5], [-7.873, -11.81, 8.342], [-7.873, -7.873, 8.342], [-7.873, -3.937, 8.342], [-3.937, -11.81, 8.342], [-3.937, -7.873, 8.342], [-3.937, -3.937, 8.342], [-3.937, 0.0, 8.342], [0.0, 0.0, 8.342], [-5.905, -9.842, 8.342], [-5.905, -5.905, 8.342], [-5.905, -1.968, 8.342], [-9.842, -9.842, 8.342], [-1.968, -5.905, 8.342], [-1.968, -1.968, 8.342], [-5.905, -13.778, 8.342], [-9.842, -13.778, 8.342], [-5.906, -9.842, 11.091], [-5.906, -5.903, 11.08], [-5.905, -1.968, 11.075], [-9.843, -9.841, 11.091], [-1.97, -5.901, 11.094], [-1.97, -1.968, 11.091], [-5.906, -13.782, 11.094], [-9.842, -13.78, 11.081], [-7.877, -11.808, 11.168], [-7.871, -7.867, 11.159], [-7.865, -3.932, 11.148], [-3.934, -11.816, 11.159], [-3.94, -7.875, 11.168], [-3.944, -3.936, 11.17], [-7.881, -15.747, 11.17], [-11.802, -15.75, 11.148], [-5.865, -6.453, 14.455], [-1.909, -4.222, 14.445], [-5.87, -1.963, 14.458], [-5.855, -10.945, 14.449], [-9.791, -8.728, 14.449], [-5.846, -15.451, 14.445], [-9.801, -13.22, 14.455], [-3.239, -6.469, 15.876], [-7.17, -4.212, 15.895], [-3.239, -1.964, 15.87], [-3.236, -10.967, 15.887], [-7.173, -8.707, 15.887], [-11.106, -15.462, 15.894], [-7.175, -13.204, 15.876], [-8.514, -6.457, 18.091], [-4.578, -4.208, 18.091], [-0.641, -1.958, 18.091], [-8.514, -10.956, 18.091], [-4.578, -8.706, 18.091], [-8.514, -15.455, 18.091], [-4.578, -13.206, 18.091], [-5.89, -6.457, 19.601], [-1.953, -4.208, 19.601], [-5.89, -1.958, 19.601], [-5.89, -10.956, 19.601], [-9.826, -8.706, 19.601], [-5.89, -15.455, 19.601], [-9.826, -13.206, 19.601], [-3.266, -6.457, 21.872], [-7.202, -4.208, 21.872], [-3.266, -1.958, 21.872], [-3.266, -10.956, 21.872], [-7.202, -8.707, 21.872], [-11.139, -15.455, 21.872], [-7.202, -13.206, 21.872], [-8.514, -6.457, 23.382], [-4.578, -4.208, 23.382], [-0.641, -1.958, 23.382], [-8.514, -10.956, 23.382], [-4.578, -8.706, 23.382], [-8.514, -15.455, 23.382], [-4.578, -13.206, 23.382]]}, "notes_on_the_results": {"warnings": ["To fit the cell, the film's area is enlarged by over 5%. The metal's surface energy is that strained film's. The comparison with measurements used unstrained ones, so it doesn't test this one.", "The work to part, the contact angle and any cap on the work of adhesion are the strained film's too. A thick film or a drop would shed the strain, and its values would need a less strained cell."]}, "run_times": ["search of a film's placings with PET-MAD (90 atoms): 55 s on 16 vCPUs (AMD EPYC).", "r²SCAN+rVV10 relaxation of a slab, 5 runs (42 to 90 atoms): 24 to 107 s each on 16 vCPUs (AMD EPYC, Intel Xeon).", "r²SCAN+rVV10 relaxation of a joined cell (90 atoms): 211 s on 16 vCPUs (Intel Xeon).", "r²SCAN+rVV10 relaxation of a bare slab, 2 runs (48 atoms): 32 to 133 s each on 16 vCPUs (Intel Xeon).", "r²SCAN+rVV10 relaxation of a bare film in the DFT code, 2 runs (42 atoms): 32 to 33 s each on 16 vCPUs (AMD EPYC).", "r²SCAN+rVV10 single point of a crystal (2 atoms): 5 s on 16 vCPUs (Intel Xeon).", "HSE06 single point of a crystal (2 atoms): 12 s on 16 vCPUs (Intel Xeon).", "r²SCAN+rVV10 single point of a joined cell (90 atoms): 148 s on 16 vCPUs (Intel Xeon).", "r²SCAN+rVV10 relaxation of a metal's crystal and slab, 4 runs (8 atoms): 15 to 74 s each on 16 vCPUs (AMD EPYC, Intel Xeon)."]}